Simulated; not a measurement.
{"formula": "Ti5AlSn3", "space_group": "P6_3/mcm", "property": "relaxed structure and formation energy", "method": {"name": "r²SCAN", "program": "dft", "known_error": "On alloys and other crystals with few anions or none in our tests, it missed measured formation enthalpies by 0.05 eV per atom and volumes by 1.5% on average. Its competing phases and elements may have used any of our builds. Put on one zero, their energies agreed within 0.13 meV per atom in nine of ten, but about one magnetic run in fifty ended in another state."}, "notes": ["A learned potential took the relaxation's first steps, and DFT finished it. No distortion of lower symmetry was looked for, except any that an order of spins or orbitals brings, so the crystal may be unstable against one.", "The values with spin–orbit coupling rest on a further run, with no atom moved and the spins started along c. All the others leave it out.", "The hull is built from a list of measured and predicted phases of these elements, in the same method. Most of those were relaxed by a learned potential and then loosely by DFT, which in a few left the potential's cell as it was.", "In our tests the cohesive energies of 22 transition metals missed by 0.4 eV per atom on average, and a compound carries its elements' errors in proportion.", "The states at the Fermi level are averaged over about 0.1 eV.", "A label such as Ti1 counts that element's sites, in the structure's order.", "The formation energy is relative to ω-Ti (lower in r²SCAN than its usual form), fcc Al and grey Sn.", "Our list of phases has no other structure of this formula, so none was compared.", "r²SCAN puts grey tin, the reference for Sn, about 0.1 eV per atom too far below white tin, the metal (against the real difference in Mehl et al., arXiv:2010.07168). So a metal's formation energy can be about 0.1 eV too high for each Sn atom, as our fit to measured intermetallics also finds, with a wide scatter. That changes its energy above the hull only where elemental Sn is a competing phase.", "r²SCAN can give a metal moments that are too large, or that the real one lacks, and can choose the wrong order."], "values": {"formation_energy_eV_per_atom": -0.433, "energy_above_hull_meV_per_atom": 0, "cohesive_energy_eV_per_atom": 4.52, "band_gap_eV": 0.0, "states_at_fermi_level_per_eV_per_atom": 0.61, "unenhanced_sommerfeld_coefficient_mJ_per_K2_per_mol_of_atoms": 1.45, "density_g_per_cm3": 6.32, "volume_Å3_per_atom": 18.16, "magnetic_order": "antiferromagnetic", "kind_of_order_is_decided_in_this_method": true, "net_moment_μB_per_formula_unit": 0.0, "formation_energy_with_spin_orbit_eV_per_atom": -0.434, "band_gap_with_spin_orbit_eV": 0.0, "states_at_fermi_level_with_spin_orbit_per_eV_per_atom": 0.61, "dimensions_of_bonding": 3, "is_polar": false, "nearest_neighbours_Å": {"Ti–Al": 2.63, "Ti–Ti": 2.79, "Ti–Sn": 2.81}, "neighbours": {"Ti1": "8 Ti (2 at 2.79 and 6 at 3.33 Å) and 6 Sn at 2.91 Å", "Ti2": "2 Al at 2.63 Å, 5 Sn (2 at 2.81, 1 at 2.83 and 2 at 2.94 Å) and 4 Ti at 3.33 Å", "Al": "6 Ti at 2.63 Å and 2 Al at 2.79 Å", "Sn": "9 Ti at 2.81 to 2.94 Å"}, "shortest_distances_of_other_pairs_Å": {"Sn–Sn": 3.38, "Al–Sn": 3.45}, "lowest_mixture_of_other_formulas": [{"formula": "Ti6Sn5", "space_group": "P6_3/mmc", "share_of_atoms": 0.524, "formation_energy_eV_per_atom": -0.397, "structure_is_from": "the Materials Project"}, {"formula": "Ti5AlSn2", "space_group": "I4/mcm", "share_of_atoms": 0.381, "formation_energy_eV_per_atom": -0.411, "structure_is_by_analogy": true}, {"formula": "TiAl2", "space_group": "I4_1/amd", "share_of_atoms": 0.095, "formation_energy_eV_per_atom": -0.471, "structure_is_from": "the Materials Project"}], "energy_above_that_mixture_meV_per_atom": -24}, "structure": {"cell": {"a": 8.218, "c": 5.589}, "sites": [["Ti", "4d", "1/3", "2/3", 0], ["Ti", "6g", 0.2718, 0, 0.25], ["Al", "2b", 0, 0, 0], ["Sn", "6g", 0.6155, 0, 0.25]], "relaxed_in": "r²SCAN", "before_relaxation": {"source": "a calculated one from the Alexandria database", "space_group": "P6_3/mcm", "cell": {"a": 8.252, "c": 5.583}, "sites": [["Ti", "4d", "1/3", "2/3", 0], ["Ti", "6g", 0.2717, 0, 0.25], ["Al", "2b", 0, 0, 0], ["Sn", "6g", 0.6151, 0, 0.25]]}}, "notes_on_the_results": {"notes": ["The relaxed crystal is itself among the listed phases, one built by analogy with a form of Zr₅AlSn₃."]}, "run_times": {"relaxation_and_ground_state": ["The learned potential PET-MAD, first guess at the structure, which DFT may not use (18 atoms): 10 s on 4 vCPUs (AMD EPYC).", "r²SCAN single point, 2 runs (18 atoms): 16 s (175 k-points, light settings) and 20 s (36 k-points, spin-polarised) on 4 vCPUs (AMD EPYC).", "r²SCAN single point, 20 runs (spin-polarised): from 10 s (18 atoms, 175 k-points, light settings) to 1.8 min (36 atoms, 180 k-points) on 16 vCPUs (AMD EPYC), summing to 14 min.", "r²SCAN relaxation, 2 runs (spin-polarised, 5 steps): 23 s (18 atoms, 175 k-points) and 98 s (36 atoms, 100 k-points) on 16 vCPUs (AMD EPYC).", "r²SCAN single point with band energies (36 atoms, 180 k-points, bands at 100 k-points, spin-polarised): 3.7 min on 16 vCPUs (AMD EPYC).", "r²SCAN single point with density of states (36 atoms, 30 k-points, 240-point k-mesh for the density of states, spin-polarised): 63 s on 16 vCPUs (AMD EPYC).", "r²SCAN+SOC single point with density of states (36 atoms, 30 k-points, 240-point k-mesh for the density of states): 4.3 min on 16 vCPUs (AMD EPYC).", "Together these used 6.7 vCPU-hours."]}}